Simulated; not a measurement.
{"formula": "FeCu3", "space_group": "R-3m", "property": "orbital make-up of the electronic states", "method": {"name": "r²SCAN, with Löwdin's projections of the states", "program": "our DFT code", "known_error": "In our tests on 61 crystals, our DFT code and VASP agreed within 0.05 eV on a centre and 1 point on a share nine times in ten, but another choice of orbitals often changes a share by 10 to 60% of itself, and typically moves a centre by 0.1 eV, or by 0.3 for an early metal's d and 0.7 for a metal's p."}, "notes": ["Our DFT code projects the states on free atoms' orbitals, made orthogonal by Löwdin's method, and our own script averages over energy, so counts and shares are approximate.", "A shell's centre is the mean energy of the middle 80% of its filled states, over all its element's atoms, and its marks are the means around their 10% and 90% points. Its count includes its share of the bonds, so a formally empty shell has one too.", "Energies are from the Fermi level, and states are counted down to −12 eV. A shell may have gaps between its marks, so its centre is a mean and needn't be a level. Weight in a distant band can pull a mark far out, and the centre too.", "Densities of states are of both spins, and are converged to about 5%, except beside narrow peaks and in dips. Those at the Fermi level are averaged over about 0.1 eV, so beside a steep edge they take in its tail.", "The rest of the states lies in shells that aren't named, such as most elements' outer s, or in no orbital, as between the atoms. Most metals' empty p shells aren't projected on, so their neighbours' counts and shares take in part of that weight.", "The remaining notes are on the crystal's structure and ground state.", "r²SCAN puts the magnetic metals Cr, Fe and Co too low in energy beside many of their compounds, so one that has been made can seem unstable, most of all where that element is among its competing phases.", "r²SCAN can give a metal moments that are too large, or that the real one lacks, and can choose the wrong order."], "values": {"filled_shells": {"Fe 3d": {"electrons_per_atom": 6.7, "centre_eV": -2.8, "lower_mark_eV": -4.9, "upper_mark_eV": -0.7}, "Cu 3d": {"electrons_per_atom": 9.8, "centre_eV": -3.06, "lower_mark_eV": -4.6, "upper_mark_eV": -1.8}}, "states_at_the_fermi_level_per_eV_per_atom": 0.45, "mean_states_per_eV_per_atom_in_ranges_from_the_fermi_level": {"−1.5 to 0 eV": 0.58, "−0.3 to 0 eV": 0.57, "0 to 0.3 eV": 0.43, "0 to 1.5 eV": 0.45}, "shares_at_the_fermi_level_percent": {"Fe 3d": 44, "Cu 3d": 18, "the rest": 37}, "states_at_the_fermi_level_per_eV_per_atom_of_its_element": {"Fe 3d": 0.8, "Cu 3d": 0.11}}, "structure": {"cell": {"a": 2.531, "c": 25.144}, "sites": [["Fe", "3a", 0, 0, 0], ["Cu", "3b", 0, 0, 0.5], ["Cu", "6c", 0, 0, 0.249]], "relaxed_in": "r²SCAN", "starting_structure": "a calculated one from the Alexandria database"}, "ground_state": {"method": "r²SCAN", "program": "our DFT code", "energy_above_hull_meV_per_atom": 87, "magnetic_order": "ferromagnetic"}, "notes_on_the_results": {"notes": ["Within 1.5 eV of the Fermi level the density of states, per eV and atom and averaged over about 0.1 eV, is highest (0.92) at the lower end of that range. Within 1.5 eV of the Fermi level it is lowest (0.37) at +1.15 eV."]}, "run_times": {"this_property": ["Our DFT code, r²SCAN single point with density of states (4 atoms, 16×16×16 k-mesh, 30×30×30 k-mesh for the density of states, spin-polarised): 98 s on 16 vCPUs (Intel Xeon)."]}}